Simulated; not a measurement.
{"title": "Selective deposition: binding and first reactions of Ru(tmm)(CO)₃ [tricarbonyl(trimethylenemethane)ruthenium] on α-cristobalite SiO₂(101) with 4.9 single silanols per nm²", "notation": "A star marks what is bound to the surface. ·H marks a molecule or ligand that has taken up a hydrogen. tmm is trimethylenemethane and CO is carbonyl.", "series": [{"series": "Selective deposition: Ru(tmm)(CO)₃ [tricarbonyl(trimethylenemethane)ruthenium] on each surface", "what_changes": "the surface"}, {"series": "Selective deposition: each precursor on α-cristobalite SiO₂(101) with 4.9 single silanols per nm²", "what_changes": "the precursor"}], "method": {"slab": "The slab was cut from the bulk crystal, with two sheets of tetrahedra. Its lowest layers are held at the bulk's places, and their cut bonds are capped with H. Its top was annealed with the learned potential PET-MAD-S 1.6, and r²SCAN+rVV10 then chose among several forms. For this record DFT relaxed all but the 40 held atoms of the slab's 112 (Si₃₂H₁₆O₆₄), in a periodic cell of 12.86 by 12.86 Å at 99° (1.63 nm²) that is 30 Å high.", "dft": "Plane-wave PAW DFT, with a cutoff of 540 eV (around which the plane waves fade out), the Γ point alone, Gaussian smearing of 0.01 eV and a dipole correction. Each gas is one molecule in a box, at the same cutoff. Structures were converged on r²SCAN+rVV10's own forces, to 0.03 eV/Å unless a doubt says otherwise, by our optimiser, in which a learned potential only chooses the next point. Each energy is then a single point with a search for lower electronic states, magnetic ones included. The values in HSE06-D3(BJ), optB88-vdW, rev-vdW-DF2 and ωB97M-V are such single points on r²SCAN+rVV10's structures, and not those methods' own minima or saddles.", "search_for_poses": "Poses of the whole molecule were proposed by the learned potential PET-MAD-S 1.6.0 and another learned potential, from 240 starts and by brief heating. DFT relaxed 6 of the lowest. The bound state is the lowest that stayed whole, of those and of the reactions' own starts, and a lower one may exist.", "search_for_reactions": "The sorts of reaction were chosen by rule, from the molecule's groups and the face's sites. Each was searched with the potential PET-MAD (PET-MAD-S 1.6, learned from r²SCAN without spin), with D3(BJ) added, from many docked starts at a few sites of each kind and from the lowest poses, by climbing from half-made bonds and by driving them. A second search with a learned potential proposed further paths. DFT followed the likeliest paths of the likeliest sorts, going by their tops and by how firmly their products are held. A product is its own path's, and a lower one may lie at another site. A saddle has a negative curvature in DFT, and was followed down on both sides. No barrier was searched for between the gas, the bound state and a path's own start. A lower path, or another reaction altogether, may exist.", "warnings": "The optimiser's points go through the program's interface for dynamics, which can warn of a trajectory's energy whenever the search jumps to an unrelated structure. A real change of electronic state at a given structure shows against its single point, and is then listed as a doubt.", "states": "All of these are r²SCAN+rVV10's, unless a key names another method. An atom's number is its place in the cell, and a bonded neighbour is any atom within about 1.3 times the sum of the covalent radii, which at a saddle can be a mere contact. Energies count from the surface before the step, with any arriving gas far away. An imaginary wavenumber is from DFT's curvature along a direction that the optimiser's model gave, so its size is a lower limit. A slab's gap and edges are those of the whole thin slab at its k-points, surface states and underside included, so they aren't the material's own. Where a molecule has no bound empty level, its LUMO is a state of its box. The dipole is the whole cell's, and is positive where its positive end is on top. Lists of vibrations hold the other atoms still, and so can give a smaller imaginary one. Positions are those of the molecule and the atoms that hold it, with the vacuum along +z."}, "known_errors": ["This method's transition states missed our check against measurements: r²SCAN+rVV10 put 18 of 19, mostly of small molecules on silicon and metals, lower against the gas than experiments do, and was off by 0.38 eV on average (76% of their mean size, or 3.7 decades in a rate at 250 °C), and rev-vdW-DF2 by 0.30 eV (59%). A second check judged r²SCAN+rVV10's mean errors by pass marks that we fixed beforehand. Its measurements are mostly of small molecules, and its desorptions mostly of weakly bound ones, near 200 K. The 55 free-energy barriers to desorption from metals were 22% off, mostly too high, which passes, but is no better than guessing one value for all (rev-vdW-DF2 was 30% off, mostly too low, and misses). Without Au and Ag r²SCAN+rVV10's error is 32%, which would miss. The 31 on bare oxides and graphite were 18% off, which passes (rev-vdW-DF2 was 29% off, and misses). The 20 prefactors of desorption were 1.5 decades off, mostly too high, which only just passes, but is no better than guessing one value for all. The 16 free-energy barriers to a first reaction on metals were 26% off, mostly too low, which misses (rev-vdW-DF2 was 26% off, mostly too low, and misses). The 14 free-energy barriers to a layer's decomposition on metals were 51% off, mostly too high, which misses, and is no better than guessing one value for all (rev-vdW-DF2 was 50% off, and misses). The worst was four times too high, in a perfect layer that left its fragments no free site, and 3 more layers gave no value. The 10 chances that a precursor reacts at a collision were 4.2 decades off, too high in 8, which misses, and is no better than guessing one value for all (rev-vdW-DF2 was 4.0 decades off, too high in 8, and misses). About half of those references are our estimates from the dose that saturates a face, whereas the calculation is for its best site. The 12 chances that H₂ or CH₄ reacts at a collision with a metal were 1.6 decades off, too high in 12, which passes (rev-vdW-DF2 was 1.0 decades off, too high in 10, and passes). The 43 full layers' densities were 27% off, which misses. On metals the outcome was right for 42 of 43 molecules that react on heating, and 18 of 27 that leave whole, which misses. Another 5 of its slowest cases hadn't ended. No rate was checked for a precursor of Mo, Ru or Hf, on a native oxide, or for any precursor on a layer.", "In r²SCAN+rVV10, 39 bound states moved by 0.02 eV on average (1% of the binding), and by 0.2 eV at most. The tops of 34 fastest reactions moved by 0.11 eV (11% of the barrier): four were lower by 0.1 to 0.5 eV, and three were higher, the worst by 0.8 and 1.2 eV. Once a slower reaction's top fell by 0.5 eV, which made it the fastest. Both searches share their potentials and their rules for sites, so they can miss the same path.", "Outside the rates, energies are electronic ones, extrapolated to no smearing, with no zero-point, thermal or entropy terms and no spin–orbit coupling. They hold for this slab and coverage, and the slab's size wasn't varied for this case.", "The face is one ideal slab, without steps, defects or impurities other than any that its description names, and it carries one such molecule in each cell.", "These are calculated steps on ideal slabs, and no forecast of whether or where a film grows, even where the methods agree. A rule that we built on such steps called 22 of 50 published cases of selective deposition rightly (44%), where always saying “no selectivity” gets 25."], "binding": {"value": {"quantity": "adsorption energy, which is negative where it binds. With its sign turned it's the barrier to desorption, if none lies in the way of adsorption", "eV": {"r²SCAN+rVV10": -0.59, "HSE06-D3(BJ)": -0.66, "optB88-vdW": -0.7, "rev-vdW-DF2": -0.5, "ωB97M-V": -0.59}, "agreement": "The slab's 5 methods with dispersion agree on the sign, and span 0.20 eV, or 34% of r²SCAN+rVV10's value."}, "relaxed_poses_above_the_lowest_in_r²SCAN+rVV10_eV": "0.00, 0.00, 0.01, 0.02, 0.03, 0.08. These are the relaxations' own energies, before any search for a lower magnetic state.", "held_by": "1 hydrogen bond between its O and the face's H", "shortest_distances_Å": {"its O to the face's H": 2.05}, "states": {"the surface alone": {"bonded_neighbours_Å": {"H101": "O97 0.97", "H103": "O99 0.97"}, "bader_charges_e": {"H101": 0.62, "H103": 0.62}, "gap_eV": {"r²SCAN+rVV10": 6.72, "HSE06-D3(BJ)": 7.77}, "band_edges_from_the_vacuum_eV": {"r²SCAN+rVV10": {"highest_filled": -8.31, "lowest_empty": -1.59}, "HSE06-D3(BJ)": {"highest_filled": -9.17, "lowest_empty": -1.4}}, "dipole_e_Å": -0.08}, "the free molecule": {"bonded_neighbours_Å": {"Ru113": "C126 1.91, C124 1.91, C128 1.91, C115 2.08, C114 2.24, C117 2.24, C116 2.24", "O125": "C124 1.14"}, "bader_charges_e": {"Ru113": 0.9, "O125": -1.19}, "homo_lumo_gap_eV": {"r²SCAN+rVV10": 5.03, "HSE06-D3(BJ)": 5.85}}, "the bound molecule": {"bonded_neighbours_Å": {"H101": "O97 0.96", "H103": "O99 0.97", "Ru113": "C124 1.91, C126 1.92, C128 1.92, C115 2.08, C117 2.25, C116 2.25, C114 2.25", "O125": "C124 1.15"}, "bader_charges_e": {"H101": 0.64, "H103": 0.6, "Ru113": 0.87, "O125": -1.21, "sum over the atoms from the gas": 0.04}, "gap_eV": {"r²SCAN+rVV10": 4.92, "HSE06-D3(BJ)": 5.75}, "dipole_e_Å": 0.21}}, "vibrations": {"method": "r²SCAN+rVV10, harmonic, with imaginary wavenumbers written as negative", "moving_atoms": "C7H7O3Ru", "zero_point_energy_less_the_reactants_eV": 0.02, "wavenumbers_per_cm": [3701, 3227, 3227, 3225, 3131, 3128, 3125, 2112, 2053, 2023, 1509, 1498, 1493, 1377, 1370, 1059, 1050, 1005, 977, 945, 929, 916, 878, 838, 829, 795, 779, 567, 553, 552, 487, 479, 477, 469, 465, 441, 437, 433, 393, 355, 349, 286, 112, 105, 97, 89, 84, 81, 49, 45, 41, 27, 24, 19]}, "positions_Å": "O97 5.08 8.17 13.79; O99 8.79 4.96 13.81; H101 5.53 7.71 14.50; H103 8.38 4.50 14.55; Ru113 7.34 3.71 16.97; C114 7.09 2.39 15.17; C115 6.54 1.88 16.39; C116 5.40 2.59 16.88; C117 7.50 1.50 17.37; H118 8.01 1.95 14.80; H119 6.40 2.77 14.42; H120 5.00 2.33 17.85; H121 4.69 2.99 16.16; H122 7.16 1.22 18.36; H123 8.43 1.07 17.04; C124 6.68 5.34 16.26; O125 6.24 6.32 15.83; C126 9.23 4.02 16.81; O127 10.36 4.15 16.69; C128 7.20 4.23 18.81; O129 7.10 4.51 19.92"}, "reactions": [{"sort": "addition of the face's O–H to its tmm ligand and its Ru", "equation": "O–H* + Ru(tmm)(CO)₃ → O–Ru(CO)₃(tmm·H)*", "reacting_bonds": {"where_the_path's_search_began": "at an OH bonded to one Si, with that group's own hydrogen", "bonds_to_form": ["H109–C114", "Ru113–O105"], "bonds_to_break": ["O105–H109"], "bonds_free_to_break_or_stay": ["Ru113–C114"]}, "outcome": "Two saddles were found on the path. DFT relaxed another start to a lower form of the product than the path's end, and that gives the reaction energy. No way to it was joined.", "doubts": ["Some of these results are doubtful; see the notes after them."], "values": [{"quantity": "barrier, from the bound molecule to the highest saddle", "eV": {"r²SCAN+rVV10": 1.1, "HSE06-D3(BJ)": 1.22, "optB88-vdW": 1.07, "rev-vdW-DF2": 1.1, "ωB97M-V": 1.33}, "agreement": "The slab's 5 methods with dispersion span 0.26 eV, or 24% of r²SCAN+rVV10's value."}, {"quantity": "energy of the highest saddle, from the reactants apart", "eV": {"r²SCAN+rVV10": 0.51, "HSE06-D3(BJ)": 0.57, "optB88-vdW": 0.36, "rev-vdW-DF2": 0.6, "ωB97M-V": 0.74}, "agreement": "The slab's 5 methods with dispersion agree on the sign, and span 0.38 eV, or 75% of r²SCAN+rVV10's value."}, {"quantity": "reaction energy with all the products on the surface, from the reactants apart", "eV": {"r²SCAN+rVV10": -0.98, "HSE06-D3(BJ)": -0.94, "optB88-vdW": -1.1, "rev-vdW-DF2": -0.81, "ωB97M-V": -1.04}, "agreement": "The slab's 5 methods with dispersion agree on the sign, and span 0.29 eV, or 30% of r²SCAN+rVV10's value."}], "states": [{"state": "the path's start", "is": "a minimum", "energy_eV": -0.39, "lengths_Å": {"H109–C114": 2.22, "Ru113–O105": 3.59, "O105–H109": 0.96, "Ru113–C114": 2.26}, "bonded_neighbours_Å": {"O105": "H109 0.96, Si81 1.61", "H109": "O105 0.96", "Ru113": "C128 1.91, C124 1.91, C126 1.92, C115 2.08, C117 2.25, C116 2.25, C114 2.26", "C114": "H119 1.08, H118 1.09, C115 1.43, Ru113 2.26"}, "bader_charges_e": {"O105": -1.47, "H109": 0.61, "Ru113": 0.9, "C114": -0.2, "sum over the atoms from the gas": 0.03}, "gap_eV": {"r²SCAN+rVV10": 4.96, "HSE06-D3(BJ)": 5.79}, "dipole_e_Å": 0.18}, {"state": "saddle 1", "is": "a saddle", "energy_eV": 0.51, "lengths_Å": {"H109–C114": 1.86, "Ru113–O105": 2.68, "O105–H109": 0.99, "Ru113–C114": 3.17}, "angles_deg": {"O105–H109–C114": 165, "Ru113–C114–H109": 58, "H109–O105–Ru113": 80, "C114–Ru113–O105": 57}, "imaginary_wavenumber_per_cm": 66, "bonded_neighbours_Å": {"O105": "H109 0.99, Si81 1.63", "H109": "O105 0.99", "Ru113": "C128 1.82, C126 1.92, C124 1.95, C117 2.19, C116 2.19, C115 2.31", "C114": "H119 1.08, H118 1.08, C115 1.38"}, "bader_charges_e": {"O105": -1.47, "H109": 0.59, "Ru113": 0.96, "C114": -0.15, "sum over the atoms from the gas": 0.06}, "gap_eV": {"r²SCAN+rVV10": 2.42, "HSE06-D3(BJ)": 3.11}, "dipole_e_Å": 0.08}, {"state": "intermediate 1", "is": "a minimum", "energy_eV": 0.33, "lengths_Å": {"H109–C114": 1.72, "Ru113–O105": 2.24, "O105–H109": 1.04, "Ru113–C114": 3.46}}, {"state": "saddle 2", "is": "a saddle", "energy_eV": 0.34, "lengths_Å": {"H109–C114": 1.55, "Ru113–O105": 2.21, "O105–H109": 1.11, "Ru113–C114": 3.38}, "angles_deg": {"O105–H109–C114": 165, "Ru113–C114–H109": 47, "H109–O105–Ru113": 97, "C114–Ru113–O105": 51}, "imaginary_wavenumber_per_cm": 308, "bonded_neighbours_Å": {"O105": "H109 1.11, Si81 1.63, Ru113 2.21", "H109": "O105 1.11", "Ru113": "C128 1.84, C126 1.91, C124 1.95, C117 2.22, C116 2.23, C115 2.46, O105 2.21", "C114": "H119 1.08, H118 1.08, C115 1.38"}, "bader_charges_e": {"O105": -1.44, "H109": 0.52, "Ru113": 1.04, "C114": -0.17, "sum over the atoms from the gas": 0.11}, "gap_eV": {"r²SCAN+rVV10": 3.03, "HSE06-D3(BJ)": 3.82}, "dipole_e_Å": 0.07}, {"state": "the path's end", "is": "a minimum", "energy_eV": -0.71, "lengths_Å": {"H109–C114": 1.08, "Ru113–O105": 2.08, "O105–H109": 2.47, "Ru113–C114": 3.36}, "bonded_neighbours_Å": {"O105": "Si81 1.59, Ru113 2.08", "H109": "C114 1.08", "Ru113": "C128 1.86, C126 1.90, C124 1.93, C116 2.28, C117 2.30, C115 2.32, O105 2.08", "C114": "H109 1.08, H118 1.09, H119 1.10, C115 1.49"}, "bader_charges_e": {"O105": -1.5, "H109": 0.06, "Ru113": 1.11, "C114": 0.04, "sum over the atoms from the gas": 0.66}, "gap_eV": {"r²SCAN+rVV10": 3.81, "HSE06-D3(BJ)": 4.85}, "dipole_e_Å": 0.6}, {"state": "the products together on the surface", "bonded_neighbours_Å": {"O105": "Si81 1.59, Ru113 2.11", "H109": "C114 1.09", "Ru113": "C128 1.86, C124 1.91, C126 1.94, C117 2.25, C116 2.26, C115 2.29, O105 2.11", "C114": "H109 1.09, H118 1.09, H119 1.09, C115 1.50"}, "bader_charges_e": {"O105": -1.48, "H109": 0.01, "Ru113": 1.08, "C114": 0.04}, "gap_eV": {"r²SCAN+rVV10": 4.2, "HSE06-D3(BJ)": 5.35}, "dipole_e_Å": 0.56}], "vibrations_at_its_top": {"method": "r²SCAN+rVV10, harmonic, with imaginary wavenumbers written as negative", "moving_atoms": "C7H8O4Ru", "zero_point_energy_less_the_reactants_eV": -0.03, "wavenumbers_per_cm": [3673, 3226, 3173, 3171, 3121, 3092, 3090, 3068, 2108, 2045, 2017, 1558, 1491, 1463, 1408, 1316, 1077, 1066, 1016, 994, 974, 963, 909, 868, 830, 817, 776, 746, 720, 678, 588, 579, 560, 551, 519, 496, 472, 457, 455, 452, 430, 412, 399, 390, 375, 337, 227, 165, 131, 112, 100, 98, 93, 81, 60, 57, 47, 33, 20, -65]}, "positions_Å": {"saddle 1": "Si81 5.09 12.33 12.78; O105 5.00 11.62 14.25; H109 5.88 11.45 14.68; Ru113 4.19 10.88 16.68; C114 7.25 11.15 15.90; C115 6.48 10.92 17.02; C116 5.88 9.63 17.32; C117 5.77 11.97 17.74; H118 7.60 12.16 15.68; H119 7.69 10.32 15.36; H120 5.79 9.38 18.37; H121 6.15 8.79 16.69; H122 5.68 11.83 18.82; H123 5.96 13.00 17.45; C124 3.17 9.52 15.74; O125 2.49 8.71 15.31; C126 3.09 12.40 16.25; O127 2.44 13.33 16.09; C128 3.39 10.54 18.29; O129 2.91 10.32 19.31", "the products together on the surface": "Si81 5.08 12.15 12.79; O105 5.04 11.33 14.16; H109 8.51 12.28 17.93; Ru113 5.43 12.13 16.07; C114 8.19 11.25 17.77; C115 7.43 11.08 16.48; C116 7.59 12.00 15.43; C117 6.40 10.12 16.38; H118 7.62 10.91 18.63; H119 9.08 10.63 17.69; H120 7.40 11.69 14.41; H121 8.29 12.82 15.56; H122 6.17 9.69 15.41; H123 6.18 9.50 17.24; C124 3.63 11.59 16.42; O125 2.56 11.23 16.58; C126 5.11 13.93 15.43; O127 4.93 15.00 15.10; C128 5.66 12.78 17.80; O129 5.76 13.21 18.86"}, "notes_on_the_results": {"doubts": ["At saddle 1 none of the step's own bonds is clearly forming or breaking: each is either well beyond a bond's length or little changed by the unstable mode, in which H119 moves most. So it's either a very loose saddle or that of another motion on the way, such as a group's turning. Values that rest on it are this path's, and a better path may lie lower."]}}, {"sort": "loss of its CO to the gas", "equation": "Ru(tmm)(CO)₃ → Ru(tmm)(CO)₂* + CO", "reacting_bonds": {"where_the_path's_search_began": "at an OH bonded to one Si", "bonds_to_form": ["Ru113–O99"], "bonds_to_break": ["Ru113–C126"]}, "outcome": "One saddle was found on the path. Another proposed path has a saddle 0.43 eV lower in r²SCAN+rVV10, but was passed over, as its product was poorer or its other stages higher or not found.", "values": [{"quantity": "barrier, from the bound molecule to the highest saddle", "eV": {"r²SCAN+rVV10": 1.71, "HSE06-D3(BJ)": 1.74, "optB88-vdW": 1.61, "rev-vdW-DF2": 1.69, "ωB97M-V": 1.62}, "agreement": "The slab's 5 methods with dispersion span 0.13 eV, or 8% of r²SCAN+rVV10's value."}, {"quantity": "energy of the highest saddle, from the reactants apart", "eV": {"r²SCAN+rVV10": 1.11, "HSE06-D3(BJ)": 1.08, "optB88-vdW": 0.9, "rev-vdW-DF2": 1.2, "ωB97M-V": 1.02}, "agreement": "The slab's 5 methods with dispersion agree on the sign, and span 0.30 eV, or 27% of r²SCAN+rVV10's value."}, {"quantity": "reaction energy with all the products on the surface, from the reactants apart", "eV": {"r²SCAN+rVV10": 0.84, "HSE06-D3(BJ)": 0.75, "optB88-vdW": 0.67, "rev-vdW-DF2": 0.97, "ωB97M-V": 0.64}, "agreement": "The slab's 5 methods with dispersion agree on the sign, and span 0.33 eV, or 39% of r²SCAN+rVV10's value."}, {"quantity": "reaction energy with the by-product in the gas, from the reactants apart", "eV": {"r²SCAN+rVV10": 0.94, "HSE06-D3(BJ)": 0.84, "optB88-vdW": 0.75, "rev-vdW-DF2": 1.0, "ωB97M-V": 0.67}, "agreement": "The slab's 5 methods with dispersion agree on the sign, and span 0.33 eV, or 35% of r²SCAN+rVV10's value."}, {"quantity": "desorption energy of the by-product, which includes the surface's relaxation afterwards, with no barrier searched for", "eV": {"r²SCAN+rVV10": 0.1, "HSE06-D3(BJ)": 0.09, "optB88-vdW": 0.09, "rev-vdW-DF2": 0.03, "ωB97M-V": 0.04}, "agreement": "The slab's 5 methods with dispersion agree on the sign, and span 0.07 eV, about a value near zero."}], "states": [{"state": "the saddle", "is": "a saddle", "energy_eV": 1.11, "lengths_Å": {"Ru113–O99": 2.71, "Ru113–C126": 2.73}, "angles_deg": {"C126–Ru113–O99": 63}, "imaginary_wavenumber_per_cm": 111, "bonded_neighbours_Å": {"O99": "H103 0.98, Si75 1.64", "Ru113": "C124 1.87, C128 1.89, C115 2.07, C116 2.13, C114 2.26, C117 2.30", "C126": "O127 1.13"}, "bader_charges_e": {"O99": -1.47, "Ru113": 0.86, "C126": 1.12}, "gap_eV": {"r²SCAN+rVV10": 3.02, "HSE06-D3(BJ)": 3.88}, "dipole_e_Å": -0.09}, {"state": "the path's end", "is": "a minimum", "energy_eV": 0.84, "lengths_Å": {"Ru113–O99": 2.32, "Ru113–C126": 3.49}, "bonded_neighbours_Å": {"O99": "H103 0.98, Si75 1.64, Ru113 2.32", "Ru113": "C124 1.86, C128 1.89, C115 2.07, C116 2.15, C114 2.25, C117 2.28, O99 2.32", "C126": "O127 1.13"}, "bader_charges_e": {"O99": -1.45, "Ru113": 0.91, "C126": 1.2}, "gap_eV": {"r²SCAN+rVV10": 3.68, "HSE06-D3(BJ)": 4.63}, "dipole_e_Å": -0.13}, {"state": "the surface after the step", "is": "a minimum", "lengths_Å": {"Ru113–O99": 2.28}, "bonded_neighbours_Å": {"O99": "H103 0.97, Si75 1.65, Ru113 2.28", "Ru113": "C124 1.86, C128 1.89, C115 2.07, C116 2.15, C114 2.25, C117 2.26, O99 2.28"}, "bader_charges_e": {"O99": -1.44, "Ru113": 0.91}, "gap_eV": {"r²SCAN+rVV10": 3.78, "HSE06-D3(BJ)": 4.7}, "band_edges_from_the_vacuum_eV": {"r²SCAN+rVV10": {"highest_filled": -6.04, "lowest_empty": -2.26}, "HSE06-D3(BJ)": {"highest_filled": -6.56, "lowest_empty": -1.86}}, "dipole_e_Å": -0.25}]}], "rates": {"about": "Rates are by transition-state theory, from each named method's energies on r²SCAN+rVV10's structures, with a value for each temperature. The spread is the range of the methods' logarithms. rev-vdW-DF2 and optB88-vdW are close kin, so their agreement shows little. Gases are ideal, with their translation, rigid rotation, symmetry number and spin. Calculated vibrations are r²SCAN+rVV10's harmonic ones, of the whole molecule and of the surface's light atoms that it engages. A small imaginary one counts as real, and any under 50 cm⁻¹ is raised to that. Every site is taken to cover 0.2 nm², to match the calculated one, to ignore its neighbours and to trap each molecule that strikes it while it's empty. Desorption follows from that by detailed balance. “At once” marks a constant over kT/h, about 10¹³ s⁻¹, where this theory fails and no spread is given. A reaction's rate is how fast an unreacted site is converted for good, if that were its only reaction. A product can fall back until its by-product leaves, or until a further step uses it up, which is assumed to take a second. Only the time that a site spends unreacted is counted, so a rate can exceed that step's. The rate includes the wait for a molecule, so it can't exceed the collisions, and methods that all reach that limit may still differ on the barrier. Tunnelling, other conformers and a weakly bound molecule's free gliding are left out, so the spread isn't the whole error. These are single steps on an ideal face, and not rates of growth.", "celsius": [150, 250, 350, 450], "gas_pressure_Pa": 10, "log10_collisions_with_a_site_per_second": [4.2, 4.2, 4.1, 4.1], "the_whole_molecule": {"vibrations": "calculated", "entropy_of_adsorption_J_per_mol_K_at_250_C_and_1_bar": -167, "desorption": {"log10_prefactor_per_second_at_250_C": 16.7, "arrhenius_activation_energy_eV_at_250_C": {"r²SCAN+rVV10": 0.48, "rev-vdW-DF2": 0.38, "optB88-vdW": 0.59, "HSE06-D3(BJ)": 0.54, "ωB97M-V": 0.48}, "log10_rate_constant_per_second": {"r²SCAN+rVV10": [11.0, 12.1, 12.8, "at once"], "rev-vdW-DF2": [12.1, 13.0, "at once", "at once"], "optB88-vdW": [9.7, 11.0, 11.9, 12.5], "HSE06-D3(BJ)": [10.3, 11.5, 12.3, 12.9], "ωB97M-V": [11.0, 12.1, 12.8, "at once"], "spread": [2.4, 2.0, null, null]}}, "log10_share_of_sites_taken_if_it_did_not_react": {"r²SCAN+rVV10": [-6.8, -7.9, -8.7, -9.2], "rev-vdW-DF2": [-7.9, -8.9, -9.5, -9.9], "optB88-vdW": [-5.5, -6.9, -7.8, -8.4], "HSE06-D3(BJ)": [-6.0, -7.3, -8.2, -8.8], "ωB97M-V": [-6.8, -7.9, -8.7, -9.2], "spread": [2.4, 2.0, 1.7, 1.5]}}, "reactions": [{"equation": "O–H* + Ru(tmm)(CO)₃ → O–Ru(CO)₃(tmm·H)*", "note": "By r²SCAN+rVV10 at 350 °C its product mostly falls back, so its rate rests on the assumed further step, and would be higher if that is quicker.", "vibrations": "calculated", "over_its_transition_state_from_the_bound_molecule": {"log10_prefactor_per_second_at_250_C": 11.6, "arrhenius_activation_energy_eV_at_250_C": {"r²SCAN+rVV10": 1.04, "rev-vdW-DF2": 1.04, "optB88-vdW": 1.01, "HSE06-D3(BJ)": 1.16, "ωB97M-V": 1.27}, "log10_rate_constant_per_second": {"r²SCAN+rVV10": [-0.9, 1.5, 3.1, 4.3], "rev-vdW-DF2": [-0.8, 1.5, 3.2, 4.3], "optB88-vdW": [-0.4, 1.9, 3.4, 4.5], "HSE06-D3(BJ)": [-2.3, 0.4, 2.2, 3.5], "ωB97M-V": [-3.6, -0.7, 1.3, 2.7], "spread": [3.2, 2.6, 2.1, 1.8]}}, "log10_reverse_rate_constant_per_second": {"r²SCAN+rVV10": [-4.1, -0.9, 1.3, 2.9], "rev-vdW-DF2": [-3.2, -0.1, 2.0, 3.5], "optB88-vdW": [-3.8, -0.6, 1.5, 3.1], "HSE06-D3(BJ)": [-4.3, -1.0, 1.2, 2.8], "ωB97M-V": [-7.6, -3.7, -1.0, 0.9], "spread": [4.4, 3.6, 3.0, 2.6]}, "log10_rate_of_first_reaching_its_product_per_site_per_second": {"r²SCAN+rVV10": [-7.6, -6.4, -5.6, -4.9], "rev-vdW-DF2": [-8.8, -7.3, -6.3, -5.6], "optB88-vdW": [-5.9, -5.0, -4.4, -3.9], "HSE06-D3(BJ)": [-8.3, -7.0, -6.0, -5.3], "ωB97M-V": [-10.4, -8.6, -7.4, -6.5], "spread": [4.5, 3.6, 3.0, 2.6]}, "log10_rate_per_site_per_second_if_it_were_the_only_reaction": {"r²SCAN+rVV10": [-7.6, -6.5, -6.9, -7.8], "rev-vdW-DF2": [-8.8, -7.6, -8.3, -9.1], "optB88-vdW": [-5.9, -5.1, -5.9, -7.0], "HSE06-D3(BJ)": [-8.3, -7.0, -7.3, -8.2], "ωB97M-V": [-10.4, -8.6, -7.5, -7.5], "spread": [4.5, 3.5, 2.4, 2.1]}}, {"equation": "Ru(tmm)(CO)₃ → Ru(tmm)(CO)₂* + CO", "vibrations": "calculated", "over_its_transition_state_from_the_bound_molecule": {"log10_prefactor_per_second_at_250_C": 12.8, "log10_rate_constant_per_second": {"r²SCAN+rVV10": [-7.2, -3.4, -0.8, 1.1], "rev-vdW-DF2": [-7.0, -3.2, -0.7, 1.2], "optB88-vdW": [-6.0, -2.4, 0.0, 1.8], "HSE06-D3(BJ)": [-7.5, -3.7, -1.0, 0.9], "ωB97M-V": [-6.1, -2.5, -0.1, 1.7], "spread": [1.5, 1.3, 1.0, 0.9]}}, "log10_rate_per_site_per_second_if_it_were_the_only_reaction": {"r²SCAN+rVV10": [-13.9, -11.3, -9.4, -8.1], "rev-vdW-DF2": [-14.9, -12.1, -10.1, -8.7], "optB88-vdW": [-11.4, -9.3, -7.7, -6.6], "HSE06-D3(BJ)": [-13.6, -11.0, -9.2, -7.9], "ωB97M-V": [-12.9, -10.4, -8.7, -7.5], "spread": [3.5, 2.8, 2.4, 2.1]}}]}, "run_times": ["placing of the adsorbate's starts, by geometry alone: 5 s on 4 vCPUs (AMD EPYC).", "relaxations with a learned potential, and not DFT, 2 runs (129 atoms): 2 to 51 s each on one shared H100.", "anneals by molecular dynamics, and relaxations with a learned potential, and not DFT, 3 runs (127 to 129 atoms): 24 to 61 s each on one shared H100.", "search for poses with the learned potential PET-MAD-S 1.6.0 and D3 (129 atoms): 1,729 s on 16 vCPUs (AMD EPYC).", "r²SCAN+rVV10 relaxation, with the learned potential PET-MAD choosing the steps, 13 runs (112 to 129 atoms): 41 to 344 s each on 16 vCPUs (AMD EPYC, Intel Xeon).", "r²SCAN+rVV10 single point, with a search for lower electronic states, 16 runs (112 to 129 atoms): 53 to 438 s each on 16 vCPUs (AMD EPYC, Intel Xeon).", "r²SCAN+rVV10 relaxation of a molecule in the DFT code, with the learned potential PET-MAD choosing the steps, 2 runs (2 to 17 atoms): 24 to 42 s each on 8 vCPUs (AMD EPYC, Intel Xeon).", "r²SCAN+rVV10 single point of a molecule in the DFT code, with a search for lower electronic states, 2 runs (2 to 17 atoms): 33 to 45 s each on 8 vCPUs (AMD EPYC, Intel Xeon).", "search for the step's paths with the learned potential PET-MAD and D3(BJ), 2 runs (129 atoms): 4,334 to 5,808 s each on 16 vCPUs (AMD EPYC).", "first guesses at the step's saddles with the learned potential PET-MAD and D3(BJ), 2 runs (129 atoms): 541 to 698 s each on 16 vCPUs (AMD EPYC).", "searches for saddles and their ends with a learned potential, and not DFT, 6 runs (129 atoms): 25 to 391 s each on one shared H100.", "turning groups about their bonds, with no energies, 2 runs: 2 s each on 4 vCPUs (Intel Xeon).", "checks of the proposed structures with the learned potential PET-MAD and D3(BJ), 2 runs (129 atoms): 239 to 1,493 s each on 8 vCPUs (AMD EPYC).", "r²SCAN+rVV10 search for saddles and their ends in the DFT code, with the learned potential PET-MAD choosing the steps, 2 runs (129 atoms): 995 to 1,553 s each on 32 vCPUs (AMD EPYC).", "rev-vdW-DF2 single point of a molecule in the DFT code, with a search for lower electronic states, 2 runs (2 to 17 atoms): 28 to 36 s each on 8 vCPUs (AMD EPYC, Intel Xeon).", "optB88-vdW single point of a molecule in the DFT code, with a search for lower electronic states, 2 runs (2 to 17 atoms): 22 to 38 s each on 8 vCPUs (AMD EPYC).", "HSE06-D3(BJ) single point of a molecule in the DFT code, with a search for lower electronic states (17 atoms): 16 s on one H200.", "ωB97M-V single point of a molecule in the DFT code, with a search for lower electronic states (17 atoms): 24 s on one H200.", "rev-vdW-DF2 single point, with a search for lower electronic states, 2 runs (112 to 129 atoms): 47 to 120 s each on 16 vCPUs (AMD EPYC).", "optB88-vdW single point, with a search for lower electronic states, 2 runs (112 to 129 atoms): 38 to 51 s each on 16 vCPUs (AMD EPYC).", "HSE06-D3(BJ) single point, with a search for lower electronic states, 2 runs (112 to 129 atoms): 186 to 205 s each on 16 vCPUs (AMD EPYC).", "ωB97M-V single point, with a search for lower electronic states (112 atoms): 450 s on 16 vCPUs (AMD EPYC).", "rev-vdW-DF2 single points on 4 structures in the DFT code, with a search for lower electronic states, 2 runs (129 atoms): 401 to 483 s each on 16 vCPUs (AMD EPYC, Intel Xeon).", "optB88-vdW single points on 4 structures in the DFT code, with a search for lower electronic states, 2 runs (129 atoms): 283 to 820 s each on 16 vCPUs (AMD EPYC, Intel Xeon).", "HSE06-D3(BJ) single points on 4 structures in the DFT code, with a search for lower electronic states, 2 runs (129 atoms): 1,670 to 2,807 s each on 16 vCPUs (Intel Xeon).", "a run of the DFT code that needed more memory, 3 runs (129 atoms): 391 to 4,076 s each on 16 vCPUs (AMD EPYC, Intel Xeon).", "ωB97M-V single points on 4 structures in the DFT code, with a search for lower electronic states, 2 runs (129 atoms): 7,506 to 8,353 s each on 32 vCPUs (Intel Xeon).", "HSE06-D3(BJ) single point of a molecule in the DFT code, with a search for lower electronic states (2 atoms): 25 s on 8 vCPUs (Intel Xeon).", "ωB97M-V single point of a molecule in the DFT code, with a search for lower electronic states (2 atoms): 63 s on 8 vCPUs (Intel Xeon).", "r²SCAN+rVV10 force constants by finite differences in the DFT code, 18 runs (112 to 129 atoms): 57 to 2,577 s each on 16 vCPUs (AMD EPYC, Intel Xeon).", "r²SCAN+rVV10 force constants by finite differences in the DFT code, 2 runs (2 to 17 atoms): 121 to 810 s each on 8 vCPUs (AMD EPYC, Intel Xeon).", "ωB97M-V single point, with a search for lower electronic states (129 atoms): 899 s on 32 vCPUs (AMD EPYC)."]}